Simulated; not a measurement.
{"formula": "CsPb2TiCl8", "space_group": "P-1", "property": "magnetic ordering temperature, exchange couplings and magnons", "method": {"name": "r²SCAN+U+rVV10 (U = 1.4 eV on Ti) fit to collinear orders' energies, with a classical Monte Carlo", "program": "The DFT code and UppASD 6.0.2", "known_error": "On oxides and fluorides with a U it was mostly too low, and came within a quarter of the measured ordering temperature for 7 of 9 in our first test but only 1 of 11 in a second, where it gave 0.1 to 2 times the measured one, and it was far too high for a ferromagnetic iodide."}, "notes": ["These values belong to the calculated collinear order, which may well not be the real one, and another order would have others.", "The couplings are from the energies of collinear orders, with the relaxed crystal held. 14 runs were made, in cells of up to 24 atoms. The k-meshes have 16 to 18 points.", "The model leaves out anisotropy, which can hold a collinear order against a small gain.", "The Curie–Weiss temperature is much rougher than an ordering temperature, and can have the wrong sign where couplings compete.", "A coupling's neighbours are the number of such pairs that an atom of its first site has, on average.", "With the same couplings, quantum spins S would have mean-field and Curie–Weiss temperatures (S + 1)/S times as large as these classical ones.", "With a U the couplings and magnons may still be too strong. Classical spins order too low, which can hide that in the temperature.", "The values leave out spin–orbit coupling.", "The remaining notes are on the crystal's structure and ground state.", "In our tests on five chlorides and bromides, the gap in r²SCAN with a U was up to 1.5 eV too narrow.", "r²SCAN+U+rVV10 can choose the wrong magnetic order, or give one to a crystal that really has none.", "A U can give moments to a compound with one d electron that really has none, as it does the metal SrVO₃, and VO₂, whose ions really pair."], "caution": "Some of these results are doubtful; see the notes after them.", "values": {"curie_temperature_K": null, "mean_field_temperature_K": null, "curie_weiss_temperature_K": -0.041, "model_keeps_the_order": false, "magnon_bandwidth_meV": null, "mean_spins_with_what_they_induce_μB": {"Ti": 1.0}, "chief_couplings": [{"pair": "Ti–Ti", "distance_Å": 6.58, "neighbours": 2, "J_meV": -0.02}, {"pair": "Ti–Ti", "distance_Å": 6.73, "neighbours": 2, "J_meV": 0.01}, {"pair": "Ti–Ti", "distance_Å": 8.25, "neighbours": 2, "J_meV": 0.01}, {"pair": "Ti–Ti", "distance_Å": 8.85, "neighbours": 2, "J_meV": 0.0}]}, "structure": {"cell": {"a": 6.734, "b": 6.578, "c": 8.247, "alpha": 72.29, "beta": 90.92, "gamma": 91.74}, "sites": [["Cs", "1a", 0, 0, 0], ["Pb", "2i", 0.4622, 0.4586, 0.2658], ["Ti", "1g", 0, 0.5, 0.5], ["Cl", "2i", 0.0389, 0.421, 0.2274], ["Cl", "2i", 0.2532, 0.7786, 0.4071], ["Cl", "2i", 0.2499, 0.2417, 0.6261], ["Cl", "2i", 0.4743, 0.7734, 0.9604]], "relaxed_in": "r²SCAN+U+rVV10 (U = 1.4 eV on Ti)", "starting_structure": "a calculated one from the Alexandria database"}, "ground_state": {"method": "r²SCAN+U+rVV10", "program": "dft", "energy_above_hull_meV_per_atom": 40, "magnetic_order": "ferromagnetic", "kind_of_order_is_decided_in_this_method": false}, "notes_on_the_results": {"notes": ["They are fitted to E = −Σ J e·e over pairs of unit vectors, so a positive J favours parallel spins. There are 5 couplings, out to 9.3 Å, which take in those of longer bonds. Of the couplings, 1 is too small to tell from none, and taken as none. The fit misses the energies by 0.00 meV per spin, where those energies span 0.06 meV per spin.", "All of one atom's couplings add up to: Ti −0.01 meV.", "Cooled in UppASD, the model ends in another collinear order, 0.04 meV per spin below this order. In that state the Ti–Ti pairs at 6.58 Å that are parallel in this order have a mean cosine of −1.00, and the Ti–Ti pairs at 8.85 Å that are parallel in this order have a mean cosine of −1.00.", "In a classical Monte Carlo (UppASD) the cooled state orders at 0.18 K, against 0.26 K in mean field. Since that state isn't the collinear order that was calculated, neither of its temperatures is given as a value.", "The remaining notes are on the crystal's structure and ground state.", "The magnetic order is undecided, since the lowest states are too close to rank with confidence.", "The gap depends on the order: in r²SCAN+U+rVV10 and on the same k-points, another state, with opposed spins and no net moment, has a gap that is 0.06 eV wider."]}, "run_times": {"this_property": ["r²SCAN+U+rVV10 single point, 14 runs (24 atoms, spin-polarised): from 10 s to 49 s (both of those: 18 k-points) on 16 vCPUs (Intel Xeon), summing to 4.8 min.", "UppASD, classical Heisenberg Monte Carlo temperature scan with the model's ground state (1 spin and 4 couplings per cell, supercells of some thousands of spins): 22 s on 16 vCPUs (AMD EPYC).", "Together these used 83 vCPU-minutes."]}}